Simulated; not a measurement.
{"material": "monolayer WSe₂ on HfN(100)", "family": "contacts to monolayer semiconductors", "design": {"channel": "WSe2", "contact": "HfN", "face": null}, "system": "monolayer WSe₂ on HfN(100)", "channel": "WSe₂", "contact": "HfN", "contact_structure": "rock salt", "contact_face": "(100)", "method": "One unstrained sheet on a slab of the contact, relaxed in r²SCAN+rVV10 by our DFT code, with 0.1 eV of Gaussian smearing, from a structure that the learned potential PET-MAD had chosen and relaxed. The free sheet's HSE06 band edges, with spin–orbit shifts from r²SCAN in VASP, are placed by the electrostatic potential at the sheet's innermost atoms. The values are the cells' weighted mean.", "check_against_measurements": {"summary": "Against published spectra of 18 monolayers on clean conductors (such as those of Bruix et al.), hole barriers were 0.20 eV off (root mean square, and 0.64 at worst), and the change from one channel to another 0.13 eV off, while three monolayer transistors' electron barriers (Xing et al. and Liu et al.) were 0.16 to 0.63 eV under the calculated ones. The change from one contact to another is much less sure: in those spectra it was 0.23 eV off, no better than predicting no change (0.20), and in devices, mostly of thicker flakes that were calculated as one sheet, it was 0.34 eV off against 0.42, a gain that rests on one laboratory's series, with only 5 of 14 large calculated changes measured at half their size or more. One more measured contact gave no result, as its relaxation didn't settle. A later comparison, with one spectrum each of MoSSe, WSSe, PtTe₂, phosphorene, arsenene and PbI₂ (such as that of Sakano et al.), was worse: their hole barriers were 0.38 eV off (0.73 for phosphorene), and a change of channel 0.41 eV, against 0.73 for predicting none. Beyond those, only the dichalcogenides of Mo and W, PtSe₂, InSe and GaSe were compared. The other properties, the metallic compounds and most of the other contacts weren't.", "properties": {"electron barrier": {"bar": "missed, with an error of 0.23 eV in a change of contact in spectra, against 0.20 for predicting no change, though it met the bar in devices and, over all the spectra, for a change of channel", "least_change_taken_as_resolved": "0.45 eV"}, "hole barrier": {"bar": "missed, with an error of 0.23 eV in a change of contact in spectra, against 0.20 for predicting no change, though it met the bar in devices and, over all the spectra, for a change of channel", "least_change_taken_as_resolved": "0.45 eV"}}, "failed": {"a barrier's change between two contacts, against spectra": "an error in a change of 0.23 eV, against a bar of 0.40 and 0.20 for predicting no change, though it beat that against devices"}}, "limits": "This is an ideal, clean and static contact to an undoped sheet, unlike a metal that is evaporated straight onto one. The free sheet's edges are moved rigidly, which leaves out the contact's screening of the gap and the mixing of their states. Barriers read from transistors can be far lower. Only pure Fe, Co and Ni have spin, and no charge density wave is looked for. The sheet can shift one thin slab's work function by up to about 0.3 eV.", "caution": "Some of these results are doubtful; see the notes after them.", "definitions": "The electron barrier is the sheet's conduction edge less the Fermi level, and the hole barrier the Fermi level less its valence edge. The spacing is between the two facing planes of atoms. The work of separation parts the two without letting either relax.", "free_sheet": {"structure": "2H", "lattice_A": [3.299, 3.299], "ionisation_energy_eV": 5.229, "electron_affinity_eV": 3.48}, "values": {"electron_barrier_eV": 0.494, "hole_barrier_eV": 1.255, "work_function_of_slab_underside_eV": 2.284, "vacuum_level_change_on_adding_sheet_eV": 1.761, "rigid_work_of_separation_J_per_m2": 1.125, "spacing_between_outer_planes_A": 2.953}, "cells": [{"contact_thickness": "4 planes", "contact_strains": [0.0333, -0.0238], "area_A2": 113.09, "weight": 0.5, "values": {"electron_barrier_eV": 0.493, "hole_barrier_eV": 1.256, "work_function_of_slab_underside_eV": 2.268, "vacuum_level_change_on_adding_sheet_eV": 1.779, "rigid_work_of_separation_J_per_m2": 1.158, "spacing_between_outer_planes_A": 2.941}, "largest_force_eV_per_A": 0.034, "structure_from_learned_potential": {"cell_A": [[-9.896, 0.0, 0.0], [3.299, -11.427, 0.0], [0.0, 0.0, 27.24]], "symbols": ["W", "Se", "Se", "W", "Se", "Se", "W", "Se", "Se", "W", "Se", "Se", "W", "Se", "Se", "W", "Se", "Se", "W", "Se", "Se", "W", "Se", "Se", "W", "Se", "Se", "W", "Se", "Se", "W", "Se", "Se", "W", "Se", "Se", "Hf", "Hf", "Hf", "Hf", "Hf", "Hf", "Hf", "Hf", "Hf", "Hf", "Hf", "N", "N", "N", "N", "N", "N", "N", "N", "N", "N", "N", "Hf", "Hf", "Hf", "Hf", "Hf", "Hf", "Hf", "Hf", "Hf", "Hf", "Hf", "N", "N", "N", "N", "N", "N", "N", "N", "N", "N", "N", "Hf", "Hf", "Hf", "Hf", "Hf", "Hf", "Hf", "Hf", "Hf", "Hf", "Hf", "N", "N", "N", "N", "N", "N", "N", "N", "N", "N", "N", "Hf", "Hf", "Hf", "Hf", "Hf", "Hf", "Hf", "Hf", "Hf", "Hf", "Hf", "N", "N", "N", "N", "N", "N", "N", "N", "N", "N", "N"], "positions_A": [[-4.832, -10.005, 18.502], [-4.86, -8.114, 20.197], [-4.879, -8.096, 16.851], [-6.494, -7.116, 18.53], [-6.442, -5.226, 20.23], [-6.452, -5.196, 16.895], [-8.091, -4.269, 18.579], [-8.083, -2.348, 20.215], [-8.06, -2.397, 16.89], [-1.529, -9.985, 18.51], [-1.552, -8.106, 20.213], [-1.568, -8.058, 16.893], [-3.213, -7.148, 18.543], [-3.18, -5.242, 20.227], [-3.168, -5.266, 16.892], [-4.797, -4.264, 18.541], [-4.765, -2.344, 20.19], [-4.753, -2.364, 16.848], [-6.426, -1.414, 18.521], [-6.467, 0.487, 20.185], [-6.472, 0.489, 16.849], [1.775, -9.966, 18.485], [1.772, -8.098, 20.205], [1.736, -8.02, 16.851], [0.106, -7.135, 18.565], [0.131, -5.23, 20.24], [0.14, -5.228, 16.943], [-1.524, -4.288, 18.561], [-1.502, -2.36, 20.199], [-1.464, -2.438, 16.846], [-3.12, -1.412, 18.488], [-3.152, 0.492, 20.159], [-3.163, 0.525, 16.82], [0.156, -1.447, 18.512], [0.116, 0.476, 20.161], [0.122, 0.447, 16.827], [1.224, -7.308, 13.826], [0.3, -10.418, 13.834], [0.001, 0.024, 13.835], [-0.919, -3.083, 13.826], [-1.788, -6.228, 13.805], [-2.68, -9.352, 13.805], [-3.926, -2.088, 13.823], [-4.794, -5.2, 13.806], [-5.666, -8.307, 13.826], [-6.912, -1.031, 13.806], [-7.803, -4.161, 13.809], [-3.726, -7.264, 13.828], [-4.64, -10.38, 13.815], [-1.653, -11.438, 13.836], [-5.867, -3.127, 13.832], [-6.739, -6.251, 13.829], [2.262, -9.358, 13.828], [-8.864, -2.068, 13.825], [0.152, -5.194, 13.817], [-0.728, -8.32, 13.827], [-1.959, -1.035, 13.84], [-2.853, -4.141, 13.832], [-6.748, -6.233, 11.558], [2.249, -9.35, 11.558], [-4.648, -10.388, 11.558], [-8.847, -2.078, 11.558], [0.15, -5.194, 11.558], [-0.75, -8.311, 11.558], [-1.949, -1.039, 11.558], [-2.849, -4.155, 11.558], [-3.749, -7.272, 11.558], [-4.948, 0.0, 11.558], [-5.848, -3.116, 11.558], [-1.799, -6.233, 11.681], [-2.699, -9.35, 11.681], [0.3, -10.388, 11.681], [-3.898, -2.078, 11.681], [-4.798, -5.194, 11.681], [-5.698, -8.311, 11.681], [-6.897, -1.039, 11.681], [-7.797, -4.155, 11.681], [1.2, -7.272, 11.681], [-6.598, -11.427, 11.681], [-0.9, -3.116, 11.681], [-4.798, -5.194, 9.369], [-5.698, -8.311, 9.369], [-2.699, -9.35, 9.369], [-6.897, -1.039, 9.369], [-7.797, -4.155, 9.369], [1.2, -7.272, 9.369], [0.0, 0.0, 9.369], [-0.9, -3.116, 9.369], [-1.799, -6.233, 9.369], [0.3, -10.388, 9.369], [-3.898, -2.078, 9.369], [0.15, -5.194, 9.286], [-0.75, -8.311, 9.286], [2.249, -9.35, 9.286], [-1.949, -1.039, 9.286], [-2.849, -4.155, 9.286], [-3.749, -7.272, 9.286], [-1.649, -11.427, 9.286], [-5.848, -3.116, 9.286], [-6.748, -6.233, 9.286], [-4.648, -10.388, 9.286], [-8.847, -2.078, 9.286], [-2.849, -4.155, 7.181], [-3.749, -7.272, 7.181], [-0.75, -8.311, 7.181], [-1.649, -11.427, 7.181], [-5.848, -3.116, 7.181], [-6.748, -6.233, 7.181], [-4.648, -10.388, 7.181], [-8.847, -2.078, 7.181], [0.15, -5.194, 7.181], [2.249, -9.35, 7.181], [-1.949, -1.039, 7.181], [-7.797, -4.155, 7.0], [1.2, -7.272, 7.0], [-5.698, -8.311, 7.0], [0.0, 0.0, 7.0], [-0.9, -3.116, 7.0], [-1.799, -6.233, 7.0], [0.3, -10.388, 7.0], [-3.898, -2.078, 7.0], [-4.798, -5.194, 7.0], [-2.699, -9.35, 7.0], [-6.897, -1.039, 7.0]]}, "structure_after_dft": {"cell_A": [[-9.896, 0.0, 0.0], [3.299, -11.427, 0.0], [0.0, 0.0, 27.24]], "symbols": ["W", "Se", "Se", "W", "Se", "Se", "W", "Se", "Se", "W", "Se", "Se", "W", "Se", "Se", "W", "Se", "Se", "W", "Se", "Se", "W", "Se", "Se", "W", "Se", "Se", "W", "Se", "Se", "W", "Se", "Se", "W", "Se", "Se", "Hf", "Hf", "Hf", "Hf", "Hf", "Hf", "Hf", "Hf", "Hf", "Hf", "Hf", "N", "N", "N", "N", "N", "N", "N", "N", "N", "N", "N", "Hf", "Hf", "Hf", "Hf", "Hf", "Hf", "Hf", "Hf", "Hf", "Hf", "Hf", "N", "N", "N", "N", "N", "N", "N", "N", "N", "N", "N", "Hf", "Hf", "Hf", "Hf", "Hf", "Hf", "Hf", "Hf", "Hf", "Hf", "Hf", "N", "N", "N", "N", "N", "N", "N", "N", "N", "N", "N", "Hf", "Hf", "Hf", "Hf", "Hf", "Hf", "Hf", "Hf", "Hf", "Hf", "Hf", "N", "N", "N", "N", "N", "N", "N", "N", "N", "N", "N"], "positions_A": [[-4.784, -10.129, 18.391], [-4.817, -8.221, 20.067], [-4.838, -8.2, 16.751], [-6.576, -7.335, 18.44], [-6.378, -5.368, 20.083], [-6.383, -5.336, 16.832], [-8.046, -4.365, 18.484], [-8.03, -2.466, 20.13], [-8.007, -2.54, 16.738], [-1.5, -10.096, 18.412], [-1.494, -8.215, 20.105], [-1.516, -8.173, 16.773], [-3.146, -7.235, 18.44], [-3.127, -5.356, 20.127], [-3.105, -5.378, 16.758], [-4.705, -4.323, 18.449], [-4.746, -2.445, 20.126], [-4.721, -2.463, 16.706], [-6.388, -1.537, 18.42], [-6.432, 0.378, 20.079], [-6.435, 0.373, 16.727], [1.837, -9.842, 18.396], [1.804, -8.174, 20.277], [1.742, -8.068, 16.586], [0.255, -7.311, 18.479], [0.181, -5.356, 20.129], [0.186, -5.363, 16.853], [-1.489, -4.399, 18.463], [-1.444, -2.485, 20.095], [-1.423, -2.565, 16.73], [-3.105, -1.61, 18.405], [-3.065, 0.382, 20.0], [-3.084, 0.412, 16.772], [0.223, -1.63, 18.402], [0.121, 0.357, 20.006], [0.124, 0.337, 16.752], [1.214, -7.287, 13.832], [0.3, -10.412, 13.834], [0.011, 0.011, 13.837], [-0.917, -3.094, 13.828], [-1.796, -6.227, 13.81], [-2.685, -9.349, 13.814], [-3.932, -2.084, 13.824], [-4.806, -5.201, 13.807], [-5.667, -8.314, 13.829], [-6.906, -1.02, 13.811], [-7.807, -4.147, 13.811], [-3.735, -7.261, 13.803], [-4.647, -10.377, 13.802], [-1.648, -11.425, 13.802], [-5.868, -3.128, 13.794], [-6.748, -6.245, 13.786], [2.266, -9.377, 13.784], [-8.869, -2.059, 13.787], [0.149, -5.193, 13.777], [-0.731, -8.316, 13.776], [-1.956, -1.034, 13.81], [-2.852, -4.147, 13.797], [-6.748, -6.233, 11.533], [2.249, -9.35, 11.533], [-4.648, -10.388, 11.533], [-8.847, -2.078, 11.533], [0.15, -5.194, 11.533], [-0.75, -8.311, 11.533], [-1.949, -1.039, 11.533], [-2.849, -4.155, 11.533], [-3.749, -7.272, 11.533], [-4.948, 0.0, 11.533], [-5.848, -3.116, 11.533], [-1.799, -6.233, 11.698], [-2.699, -9.35, 11.698], [0.3, -10.388, 11.698], [-3.898, -2.078, 11.698], [-4.798, -5.194, 11.698], [-5.698, -8.311, 11.698], [-6.897, -1.039, 11.698], [-7.797, -4.155, 11.698], [1.2, -7.272, 11.698], [-6.598, -11.427, 11.698], [-0.9, -3.116, 11.698], [-4.798, -5.194, 9.398], [-5.698, -8.311, 9.398], [-2.699, -9.35, 9.398], [-6.897, -1.039, 9.398], [-7.797, -4.155, 9.398], [1.2, -7.272, 9.398], [0.0, 0.0, 9.398], [-0.9, -3.116, 9.398], [-1.799, -6.233, 9.398], [0.3, -10.388, 9.398], [-3.898, -2.078, 9.398], [0.15, -5.194, 9.267], [-0.75, -8.311, 9.267], [2.249, -9.35, 9.267], [-1.949, -1.039, 9.267], [-2.849, -4.155, 9.267], [-3.749, -7.272, 9.267], [-1.649, -11.427, 9.267], [-5.848, -3.116, 9.267], [-6.748, -6.233, 9.267], [-4.648, -10.388, 9.267], [-8.847, -2.078, 9.267], [-2.849, -4.155, 7.192], [-3.749, -7.272, 7.192], [-0.75, -8.311, 7.192], [-1.649, -11.427, 7.192], [-5.848, -3.116, 7.192], [-6.748, -6.233, 7.192], [-4.648, -10.388, 7.192], [-8.847, -2.078, 7.192], [0.15, -5.194, 7.192], [2.249, -9.35, 7.192], [-1.949, -1.039, 7.192], [-7.797, -4.155, 7.038], [1.2, -7.272, 7.038], [-5.698, -8.311, 7.038], [0.0, 0.0, 7.038], [-0.9, -3.116, 7.038], [-1.799, -6.233, 7.038], [0.3, -10.388, 7.038], [-3.898, -2.078, 7.038], [-4.798, -5.194, 7.038], [-2.699, -9.35, 7.038], [-6.897, -1.039, 7.038]]}}, {"contact_thickness": "5 planes", "contact_strains": [0.0333, -0.0238], "area_A2": 113.09, "weight": 0.5, "values": {"electron_barrier_eV": 0.495, "hole_barrier_eV": 1.254, "work_function_of_slab_underside_eV": 2.301, "vacuum_level_change_on_adding_sheet_eV": 1.743, "rigid_work_of_separation_J_per_m2": 1.093, "spacing_between_outer_planes_A": 2.965}, "largest_force_eV_per_A": 0.032, "structure_from_learned_potential": {"cell_A": [[-9.896, 0.0, 0.0], [3.299, -11.427, 0.0], [0.0, 0.0, 29.52]], "symbols": ["W", "Se", "Se", "W", "Se", "Se", "W", "Se", "Se", "W", "Se", "Se", "W", "Se", "Se", "W", "Se", "Se", "W", "Se", "Se", "W", "Se", "Se", "W", "Se", "Se", "W", "Se", "Se", "W", "Se", "Se", "W", "Se", "Se", "Hf", "Hf", "Hf", "Hf", "Hf", "Hf", "Hf", "Hf", "Hf", "Hf", "Hf", "N", "N", "N", "N", "N", "N", "N", "N", "N", "N", "N", "Hf", "Hf", "Hf", "Hf", "Hf", "Hf", "Hf", "Hf", "Hf", "Hf", "Hf", "N", "N", "N", "N", "N", "N", "N", "N", "N", "N", "N", "Hf", "Hf", "Hf", "Hf", "Hf", "Hf", "Hf", "Hf", "Hf", "Hf", "Hf", "N", "N", "N", "N", "N", "N", "N", "N", "N", "N", "N", "Hf", "Hf", "Hf", "Hf", "Hf", "Hf", "Hf", "Hf", "Hf", "Hf", "Hf", "N", "N", "N", "N", "N", "N", "N", "N", "N", "N", "N", "Hf", "Hf", "Hf", "Hf", "Hf", "Hf", "Hf", "Hf", "Hf", "Hf", "Hf", "N", "N", "N", "N", "N", "N", "N", "N", "N", "N", "N"], "positions_A": [[-13.594, -9.256, 20.85], [-13.565, -7.347, 22.52], [-13.551, -7.355, 19.223], [-15.219, -6.411, 20.836], [-15.205, -4.48, 22.47], [-15.168, -4.56, 19.118], [-16.826, -3.53, 20.759], [-16.861, -1.633, 22.437], [-16.876, -1.588, 19.097], [-10.299, -9.239, 20.814], [-10.241, -7.343, 22.508], [-10.247, -7.323, 19.176], [-11.891, -6.39, 20.855], [-11.89, -4.468, 22.488], [-11.868, -4.52, 19.16], [-13.548, -3.569, 20.783], [-13.593, -1.649, 22.437], [-13.591, -1.67, 19.104], [-15.233, -0.659, 20.766], [-15.23, 1.206, 22.491], [-15.265, 1.287, 19.137], [-7.02, -9.269, 20.827], [-6.98, -7.359, 22.506], [-6.962, -7.391, 19.169], [-8.594, -6.385, 20.815], [-8.571, -4.464, 22.461], [-8.561, -4.484, 19.118], [-10.236, -3.536, 20.792], [-10.281, -1.639, 22.462], [-10.29, -1.629, 19.127], [-11.945, -0.698, 20.782], [-11.965, 1.191, 22.482], [-11.986, 1.21, 19.135], [-8.641, -0.68, 20.79], [-8.659, 1.199, 22.496], [-8.673, 1.248, 19.18], [1.196, -7.277, 16.075], [0.334, -10.386, 16.094], [0.022, -0.002, 16.072], [-0.91, -3.109, 16.074], [-1.81, -6.234, 16.077], [-2.675, -9.384, 16.095], [-3.893, -2.055, 16.109], [-4.82, -5.157, 16.101], [-5.692, -8.3, 16.075], [-6.892, -1.072, 16.107], [-7.826, -4.168, 16.098], [-3.752, -7.268, 16.101], [-4.626, -10.397, 16.109], [-1.634, -11.437, 16.109], [-5.856, -3.114, 16.125], [-6.756, -6.218, 16.117], [2.272, -9.34, 16.114], [-8.847, -2.089, 16.119], [0.129, -5.204, 16.118], [-0.746, -8.329, 16.114], [-1.938, -1.029, 16.096], [-2.866, -4.143, 16.109], [-6.748, -6.233, 13.848], [2.249, -9.35, 13.848], [-4.648, -10.388, 13.848], [-8.847, -2.078, 13.848], [0.15, -5.194, 13.848], [-0.75, -8.311, 13.848], [-1.949, -1.039, 13.848], [-2.849, -4.155, 13.848], [-3.749, -7.272, 13.848], [-4.948, 0.0, 13.848], [-5.848, -3.116, 13.848], [-1.799, -6.233, 13.926], [-2.699, -9.35, 13.926], [0.3, -10.388, 13.926], [-3.898, -2.078, 13.926], [-4.798, -5.194, 13.926], [-5.698, -8.311, 13.926], [-6.897, -1.039, 13.926], [-7.797, -4.155, 13.926], [1.2, -7.272, 13.926], [-6.598, -11.427, 13.926], [-0.9, -3.116, 13.926], [-4.798, -5.194, 11.618], [-5.698, -8.311, 11.618], [-2.699, -9.35, 11.618], [-6.897, -1.039, 11.618], [-7.797, -4.155, 11.618], [1.2, -7.272, 11.618], [0.0, 0.0, 11.618], [-0.9, -3.116, 11.618], [-1.799, -6.233, 11.618], [0.3, -10.388, 11.618], [-3.898, -2.078, 11.618], [0.15, -5.194, 11.597], [-0.75, -8.311, 11.597], [2.249, -9.35, 11.597], [-1.949, -1.039, 11.597], [-2.849, -4.155, 11.597], [-3.749, -7.272, 11.597], [-1.649, -11.427, 11.597], [-5.848, -3.116, 11.597], [-6.748, -6.233, 11.597], [-4.648, -10.388, 11.597], [-8.847, -2.078, 11.597], [-2.849, -4.155, 9.36], [-3.749, -7.272, 9.36], [-0.75, -8.311, 9.36], [-1.649, -11.427, 9.36], [-5.848, -3.116, 9.36], [-6.748, -6.233, 9.36], [-4.648, -10.388, 9.36], [-8.847, -2.078, 9.36], [0.15, -5.194, 9.36], [2.249, -9.35, 9.36], [-1.949, -1.039, 9.36], [-7.797, -4.155, 9.34], [1.2, -7.272, 9.34], [-5.698, -8.311, 9.34], [0.0, 0.0, 9.34], [-0.9, -3.116, 9.34], [-1.799, -6.233, 9.34], [0.3, -10.388, 9.34], [-3.898, -2.078, 9.34], [-4.798, -5.194, 9.34], [-2.699, -9.35, 9.34], [-6.897, -1.039, 9.34], [-0.9, -3.116, 7.199], [-1.799, -6.233, 7.199], [1.2, -7.272, 7.199], [0.3, -10.388, 7.199], [-3.898, -2.078, 7.199], [-4.798, -5.194, 7.199], [-2.699, -9.35, 7.199], [-6.897, -1.039, 7.199], [-7.797, -4.155, 7.199], [-5.698, -8.311, 7.199], [0.0, 0.0, 7.199], [-5.848, -3.116, 7.0], [-6.748, -6.233, 7.0], [-3.749, -7.272, 7.0], [-4.648, -10.388, 7.0], [-8.847, -2.078, 7.0], [0.15, -5.194, 7.0], [2.249, -9.35, 7.0], [-1.949, -1.039, 7.0], [-2.849, -4.155, 7.0], [-0.75, -8.311, 7.0], [-1.649, -11.427, 7.0]]}, "structure_after_dft": {"cell_A": [[-9.896, 0.0, 0.0], [3.299, -11.427, 0.0], [0.0, 0.0, 29.52]], "symbols": ["W", "Se", "Se", "W", "Se", "Se", "W", "Se", "Se", "W", "Se", "Se", "W", "Se", "Se", "W", "Se", "Se", "W", "Se", "Se", "W", "Se", "Se", "W", "Se", "Se", "W", "Se", "Se", "W", "Se", "Se", "W", "Se", "Se", "Hf", "Hf", "Hf", "Hf", "Hf", "Hf", "Hf", "Hf", "Hf", "Hf", "Hf", "N", "N", "N", "N", "N", "N", "N", "N", "N", "N", "N", "Hf", "Hf", "Hf", "Hf", "Hf", "Hf", "Hf", "Hf", "Hf", "Hf", "Hf", "N", "N", "N", "N", "N", "N", "N", "N", "N", "N", "N", "Hf", "Hf", "Hf", "Hf", "Hf", "Hf", "Hf", "Hf", "Hf", "Hf", "Hf", "N", "N", "N", "N", "N", "N", "N", "N", "N", "N", "N", "Hf", "Hf", "Hf", "Hf", "Hf", "Hf", "Hf", "Hf", "Hf", "Hf", "Hf", "N", "N", "N", "N", "N", "N", "N", "N", "N", "N", "N", "Hf", "Hf", "Hf", "Hf", "Hf", "Hf", "Hf", "Hf", "Hf", "Hf", "Hf", "N", "N", "N", "N", "N", "N", "N", "N", "N", "N", "N"], "positions_A": [[-13.614, -9.286, 20.774], [-13.582, -7.382, 22.454], [-13.57, -7.388, 19.132], [-15.223, -6.46, 20.762], [-15.23, -4.512, 22.367], [-15.205, -4.59, 19.052], [-16.997, -3.673, 20.712], [-16.864, -1.686, 22.323], [-16.88, -1.659, 19.047], [-10.31, -9.345, 20.733], [-10.218, -7.393, 22.385], [-10.224, -7.36, 19.13], [-11.917, -6.442, 20.784], [-11.889, -4.5, 22.382], [-11.867, -4.569, 19.088], [-13.56, -3.57, 20.698], [-13.603, -1.682, 22.353], [-13.604, -1.709, 19.006], [-15.208, -0.668, 20.679], [-15.256, 1.175, 22.418], [-15.298, 1.264, 19.032], [-7.019, -9.366, 20.738], [-7.026, -7.403, 22.379], [-6.99, -7.43, 19.091], [-8.597, -6.222, 20.747], [-8.596, -4.495, 22.57], [-8.543, -4.505, 18.86], [-10.106, -3.679, 20.721], [-10.296, -1.713, 22.335], [-10.295, -1.706, 19.047], [-11.983, -0.732, 20.685], [-11.966, 1.132, 22.395], [-11.99, 1.164, 19.031], [-8.649, -0.705, 20.711], [-8.666, 1.152, 22.427], [-8.672, 1.201, 19.07], [1.192, -7.28, 16.054], [0.341, -10.389, 16.069], [0.015, -0.001, 16.051], [-0.909, -3.095, 16.056], [-1.811, -6.224, 16.05], [-2.671, -9.389, 16.075], [-3.888, -2.054, 16.079], [-4.822, -5.157, 16.084], [-5.699, -8.295, 16.057], [-6.896, -1.078, 16.086], [-7.832, -4.171, 16.082], [-3.752, -7.266, 16.082], [-4.628, -10.394, 16.086], [-1.637, -11.442, 16.109], [-5.856, -3.112, 16.11], [-6.752, -6.225, 16.098], [2.268, -9.339, 16.109], [-8.849, -2.076, 16.099], [0.119, -5.211, 16.088], [-0.749, -8.326, 16.101], [-1.939, -1.029, 16.111], [-2.865, -4.142, 16.099], [-6.748, -6.233, 13.854], [2.249, -9.35, 13.854], [-4.648, -10.388, 13.854], [-8.847, -2.078, 13.854], [0.15, -5.194, 13.854], [-0.75, -8.311, 13.854], [-1.949, -1.039, 13.854], [-2.849, -4.155, 13.854], [-3.749, -7.272, 13.854], [-4.948, 0.0, 13.854], [-5.848, -3.116, 13.854], [-1.799, -6.233, 13.881], [-2.699, -9.35, 13.881], [0.3, -10.388, 13.881], [-3.898, -2.078, 13.881], [-4.798, -5.194, 13.881], [-5.698, -8.311, 13.881], [-6.897, -1.039, 13.881], [-7.797, -4.155, 13.881], [1.2, -7.272, 13.881], [-6.598, -11.427, 13.881], [-0.9, -3.116, 13.881], [-4.798, -5.194, 11.598], [-5.698, -8.311, 11.598], [-2.699, -9.35, 11.598], [-6.897, -1.039, 11.598], [-7.797, -4.155, 11.598], [1.2, -7.272, 11.598], [0.0, 0.0, 11.598], [-0.9, -3.116, 11.598], [-1.799, -6.233, 11.598], [0.3, -10.388, 11.598], [-3.898, -2.078, 11.598], [0.15, -5.194, 11.604], [-0.75, -8.311, 11.604], [2.249, -9.35, 11.604], [-1.949, -1.039, 11.604], [-2.849, -4.155, 11.604], [-3.749, -7.272, 11.604], [-1.649, -11.427, 11.604], [-5.848, -3.116, 11.604], [-6.748, -6.233, 11.604], [-4.648, -10.388, 11.604], [-8.847, -2.078, 11.604], [-2.849, -4.155, 9.353], [-3.749, -7.272, 9.353], [-0.75, -8.311, 9.353], [-1.649, -11.427, 9.353], [-5.848, -3.116, 9.353], [-6.748, -6.233, 9.353], [-4.648, -10.388, 9.353], [-8.847, -2.078, 9.353], [0.15, -5.194, 9.353], [2.249, -9.35, 9.353], [-1.949, -1.039, 9.353], [-7.797, -4.155, 9.356], [1.2, -7.272, 9.356], [-5.698, -8.311, 9.356], [0.0, 0.0, 9.356], [-0.9, -3.116, 9.356], [-1.799, -6.233, 9.356], [0.3, -10.388, 9.356], [-3.898, -2.078, 9.356], [-4.798, -5.194, 9.356], [-2.699, -9.35, 9.356], [-6.897, -1.039, 9.356], [-0.9, -3.116, 7.212], [-1.799, -6.233, 7.212], [1.2, -7.272, 7.212], [0.3, -10.388, 7.212], [-3.898, -2.078, 7.212], [-4.798, -5.194, 7.212], [-2.699, -9.35, 7.212], [-6.897, -1.039, 7.212], [-7.797, -4.155, 7.212], [-5.698, -8.311, 7.212], [0.0, 0.0, 7.212], [-5.848, -3.116, 7.017], [-6.748, -6.233, 7.017], [-3.749, -7.272, 7.017], [-4.648, -10.388, 7.017], [-8.847, -2.078, 7.017], [0.15, -5.194, 7.017], [2.249, -9.35, 7.017], [-1.949, -1.039, 7.017], [-2.849, -4.155, 7.017], [-0.75, -8.311, 7.017], [-1.649, -11.427, 7.017]]}}], "notes_on_the_results": {"notes": ["the sheet is chemically bound, by over 1 J/m², so mixed states may lie in its gap, and the barriers only say where the free sheet's edges would lie"]}, "run_times": ["starting structure from the learned potential PET-MAD, 2 runs (124 to 146 atoms): 64 to 79 s each on 16 vCPUs (AMD EPYC).", "r²SCAN+rVV10 relaxation in our DFT code, 2 runs (124 to 146 atoms): 2,168 to 2,648 s each on 60 vCPUs (AMD EPYC).", "r²SCAN+rVV10 single point in our DFT code, 2 runs (124 to 146 atoms): 280 to 350 s each on 60 vCPUs (AMD EPYC).", "r²SCAN+rVV10 single points on the whole and its two parts in our DFT code, 2 runs (124 to 146 atoms): 343 to 416 s each on 60 vCPUs (AMD EPYC)."]}